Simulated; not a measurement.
{"formula": "K2Mn(SO4)2·2H2O", "space_group": "P-1", "property": "relaxed structure and ground state", "method": {"name": "PBE+U (U = 3.9 eV on Mn)", "program": "dft", "in_general": "The crystal is relaxed with density functional theory in a plane-wave PAW code, using PBE+U, with spin. That is PBE, a GGA functional, with Dudarev's U of 2.4 eV on V, 2.8 eV on Cr, 3.9 eV on Mn, 3.5 eV on Fe, 3.32 eV on Co, 6.2 eV on Ni, 4.38 eV on Mo and 6.2 eV on W. DFT starts from a learned potential's guess (PET-MAD or PET-OMat) where that lies near the starting structure, and from the starting structure too where the guess goes far. A few collinear magnetic orders are tried wherever a moment survives, and the relaxation keeps the starting symmetry unless such an order, or an order of the orbitals, lowers it. All this is at 0 K, for perfectly ordered crystals, without zero-point energy, spin–orbit coupling or long-range dispersion forces. Each U acts on the metal's d orbitals, made orthogonal to its neighbours' orbitals. The values are those that Wang et al. use (2021, Sci. Rep. 11, 15496), but we refitted V's, Cr's and Fe's to measured enthalpies, since theirs act on other orbitals and are too strong on these. With a U the d electrons can settle in several states. So where a magnetic ion's electrons have a choice of orbitals, or a magnet has little or no gap, the DFT code searches for the lowest state within the cell. Where its orbitals have less symmetry than the crystal, the atoms are free to follow.", "caveats": ["The reference energies of O₂, F₂, Cl₂ and each metal with a U, and most values of U, were fitted to measured formation enthalpies, which may have included this crystal's."]}, "values": {"volume_Å3_per_atom": 12.66, "density_g_per_cm3": 2.49, "formation_energy_eV_per_atom": -1.803, "band_gap_eV": 4.55, "least_direct_gap_eV": 4.63, "magnetic_order": "antiferromagnetic", "net_spin_moment_μB_per_formula_unit": 0.0, "largest_atomic_spin_moment_μB": 4.3}, "structure": {"cell": {"a": 6.671, "b": 7.58, "c": 10.881, "alpha": 72.61, "beta": 73.81, "gamma": 69}, "sites": [["K", "2i", 0.2049, 0.248, 0.102], ["K", "2i", 0.2678, 0.7352, 0.4311], ["Mn", "2i", 0.246, 0.0338, 0.7497], ["H", "2i", 0.1634, 0.4265, 0.7149], ["H", "2i", 0.2646, 0.6684, 0.865], ["H", "2i", 0.3793, 0.68, 0.7138], ["H", "2i", 0.3638, 0.3287, 0.7929], ["S", "2i", 0.263, 0.7797, 0.074], ["S", "2i", 0.2623, 0.2285, 0.4124], ["O", "2i", 0.0666, 0.3616, 0.3582], ["O", "2i", 0.1134, 0.8734, 0.1846], ["O", "2i", 0.161, 0.6596, 0.04], ["O", "2i", 0.1875, 0.1159, 0.5469], ["O", "2i", 0.2424, 0.7338, 0.7743], ["O", "2i", 0.293, 0.314, 0.7287], ["O", "2i", 0.3061, 0.9381, 0.9566], ["O", "2i", 0.3898, 0.0856, 0.3255], ["O", "2i", 0.4062, 0.3368, 0.4187], ["O", "2i", 0.4748, 0.6588, 0.1157]], "relaxed_in": "PBE+U (U = 3.9 eV on Mn)", "starting_structure": "a measured one from the Crystallography Open Database", "before_relaxation": {"space_group": "P-1", "cell": {"a": 6.574, "b": 7.332, "c": 10.7, "alpha": 72.89, "beta": 73.91, "gamma": 69.77}, "sites": [["K", "2i", 0.2094, 0.2512, 0.0997], ["K", "2i", 0.265, 0.734, 0.4267], ["Mn", "2i", 0.2475, 0.0274, 0.7495], ["H", "2i", 0.181, 0.409, 0.7205], ["H", "2i", 0.271, 0.668, 0.841], ["H", "2i", 0.335, 0.685, 0.718], ["H", "2i", 0.337, 0.327, 0.7836], ["S", "2i", 0.254, 0.7761, 0.0755], ["S", "2i", 0.2665, 0.2269, 0.4162], ["O", "2i", 0.0743, 0.3671, 0.363], ["O", "2i", 0.1087, 0.8808, 0.1824], ["O", "2i", 0.1417, 0.6583, 0.0441], ["O", "2i", 0.1894, 0.1053, 0.5476], ["O", "2i", 0.238, 0.7229, 0.7717], ["O", "2i", 0.2877, 0.3141, 0.7306], ["O", "2i", 0.3091, 0.9291, 0.9554], ["O", "2i", 0.3931, 0.089, 0.3244], ["O", "2i", 0.412, 0.3316, 0.4296], ["O", "2i", 0.4595, 0.6484, 0.1208]]}}, "measured": ["Measured at an unlisted temperature: a = 6.574 Å, b = 7.332 Å, c = 10.700 Å, α = 72.89°, β = 73.91° and γ = 69.77° (Zeitschrift für Kristallographie 217, 242, 2002; COD 8103745). The relaxed volume is 6.0% larger. In the measured cell, the relaxed fractional coordinates put every atom but H within 0.14 Å of its measured place, and every H within 0.28 Å. A measured place of H is often rough, above all where it was found with X-rays, which hardly see H and put it too near the atom that it is bonded to."], "notes_on_the_results": {"notes": ["Relaxed K₂Mn(SO₄)₂·2H₂O: space group P-1, 38 atoms in the primitive cell, 12.66 Å³ per atom, 2.49 g/cm³", "Neighbours: K1 has 9 O at 2.78 to 3.02 Å. K2 has 8 O (7 at 2.80 to 2.92 and 1 at 3.30 Å) [1 more O at 3.46 Å]. Mn has 6 O at 2.19 to 2.27 Å [MnO₆ octahedron, angles 85 to 96°]. H1 and H2 have 1 O at 0.98 to 0.99 Å, and face 1 O at 1.82 to 1.93 Å (O–H···O 147 to 165°). H3 and H4 have 1 O at 1.00 Å, and face 1 O at 1.70 to 1.72 Å (O–H···O 161 to 170°). S1 and S2 have 4 O at 1.48 to 1.52 Å. O1, O3 and O9 have 1 S at 1.48 to 1.50 Å and 2 K at 2.84 to 3.01 Å. O2, O7 and O8 have 1 S at 1.51 to 1.52 Å, 1 Mn at 2.21 to 2.27 Å (S–O–Mn 132 to 135°) and 2 K at 2.78 to 3.02 Å. O4 has 1 S at 1.51 Å, 1 Mn at 2.21 Å (S–O–Mn 141°) and 2 K at 2.80 and 3.30 Å. O5 and O6 have 2 H at 0.98 to 1.00 Å (107 to 109° apart), 1 Mn at 2.19 to 2.22 Å and 1 K at 2.88 to 2.92 Å. O10 has 1 S at 1.49 Å and 1 K at 2.82 Å. The shortest K–S distance is 3.42 Å and K–Mn 3.99 Å.", "DFT ends in this structure both from the starting structure and from a learned potential's guess.", "Formation energy: −1.803 eV per atom, from bcc K (space group Im-3m), Mn's fitted energy, H₂ molecules, orthorhombic S₈ (space group Fddd) and O₂'s fitted energy.", "Magnetism: antiferromagnetic, with no net moment. Spins are opposed in all of the Mn–Mn pairs at 5.50 Å and in all at 5.61 Å. The spins form alternating (001) layers, 5.1 Å apart. The moments within atomic spheres, whose radii are about 0.4 of each atom's shortest bond and so grow with it, are Mn ±4.30 μB.", "This is the lowest state found from 16 collinear starts. On the structure relaxed from parallel spins, rougher runs with fewer k-points give the states these energies in meV per Mn, by the share of Mn–Mn pairs that are opposed: all at 5.50 Å, all at 5.61 Å, none at 6.67 Å and all at 7.58 Å, −1.6; all at 5.50 Å, all at 5.61 Å, all at 6.67 Å and all at 7.58 Å, −1.6; this order (all at 5.50 Å, all at 5.61 Å, none at 6.67 Å and none at 7.58 Å), −1.6; all at 5.50 Å, all at 5.61 Å, all at 6.67 Å and none at 7.58 Å, −1.6; parallel, 0. With the full k-points, and relaxed only where that promised a gain, this state lies 1.6 meV per Mn below parallel spins. Relaxing this order promised next to no gain, so its structure is the one to which the parallel start relaxed. The list leaves out further states, from −0.9 up.", "Occupations of the d shells' natural orbitals, out of 1 for each spin, with U = 3.9 eV on Mn: Mn, majority 1.00 × 3, 0.99 × 2 and minority 0.08, 0.07, 0.02 × 2, 0.01.", "Band gap (PBE+U): 4.55 eV, indirect, from the zone-boundary point k = (0.5, 0.5, 0) to Γ. The least direct gap is 4.63 eV, at Γ. Here k is in the reciprocal axes of the conventional cell."]}, "run_times": {"this_calculation": ["The learned potential PET-OMat, first guess at the structure, which DFT may not use (38 atoms): 15 s on 4 vCPUs (Intel Xeon).", "PBE+U single point, 26 runs (spin-polarised): from 7 s (38 atoms, 18 k-points, light settings) to 47 s (38 atoms, 90 k-points) on 16 vCPUs, summing to 6.3 min.", "PBE+U relaxation, 2 runs (38 atoms, 18 k-points, spin-polarised): 28 s (9 steps) and 30 s (7 steps) on 16 vCPUs.", "PBE+U single point with band energies, 2 runs (38 atoms, 90 k-points, spin-polarised): 44 s (bands at 14 k-points) and 1.7 min (bands at 93 k-points) on 16 vCPUs (AMD EPYC).", "Together these used 2.6 vCPU-hours."]}}